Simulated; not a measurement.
{"formula": "La2Pd3InAl4", "space_group": "P-4m2", "property": "plasma frequency and Fermi velocity", "method": {"name": "r²SCAN", "program": "The DFT code and BoltzTraP2 26.3.1", "known_error": "In our tests on 28 metals, its plasma frequencies missed the measured ones by 13% in the median and were mostly too high, most of all in the magnets Fe and FeSn, at 1.7 and 2.6 times the measured."}, "notes": ["BoltzTraP2 interpolated the bands from 1650 irreducible k-points. The sums over the Fermi surface are at 300 K, without spin–orbit coupling. The plasma frequency is Drude's, unscreened. All electrons are taken to have one mean free path λ, which isn't calculated. Correlations that make electrons heavier are left out."], "structure": {"cell": {"a": 4.386, "c": 10.723}, "sites": [["La", "2g", 0, 0.5, 0.2572], ["Pd", "1a", 0, 0, 0], ["Pd", "2g", 0, 0.5, 0.6215], ["In", "1b", 0.5, 0.5, 0], ["Al", "1c", 0.5, 0.5, 0.5], ["Al", "1d", 0, 0, 0.5], ["Al", "2g", 0, 0.5, 0.8536]], "relaxed_in": "r²SCAN", "starting_structure": "a calculated one from the Alexandria database"}, "values": {"plasma_frequency_eV": 3.94, "rms_fermi_velocity_1e5_m_per_s": 4.64, "resistivity_times_mean_free_path_1e-16_ohm_m2": 15.5, "lowest_plasma_frequency_eV": 2.56, "highest_plasma_frequency_eV": 4.48, "resistivity_times_mean_free_path_along_best_axis_1e-16_ohm_m2": 12.0, "resistivity_times_mean_free_path_along_worst_axis_1e-16_ohm_m2": 38.7}, "ground_state": {"method": "r²SCAN", "program": "dft", "energy_above_hull_meV_per_atom": 63, "magnetic_order": "none"}, "notes_on_the_results": {"notes": ["The plasma frequency is 4.48 eV in the ab plane and 2.56 along c, with a root mean square of 3.94. On their own k-mesh, these sums have 0.57 states per eV and atom at the Fermi level.", "The resistivity times λ is 12.0 × 10⁻¹⁶ Ω m² in the ab plane and 38.7 along c, with a harmonic mean of 15.5."]}, "run_times": {"this_property": ["r²SCAN single point with band energies (10 atoms, 256 k-points, bands at 50 k-points): 23 s on 4 vCPUs (AMD EPYC).", "r²SCAN single point with band energies, 9 runs (10 atoms, 256 k-points): from 9 s (bands at 105 k-points) to 32 s (bands at 825 k-points) on 16 vCPUs (AMD EPYC), summing to 3.1 min.", "BoltzTraP2, band interpolation and Boltzmann transport, 5 runs (10 atoms, 7 bands): from 4 s (50 irreducible k-points) to 21 s (1,650 irreducible k-points) on 4 vCPUs (AMD EPYC), summing to 39 s.", "Together these used 53 vCPU-minutes."]}}